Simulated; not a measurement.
{"series": "Guests put into the same voids of amorphous Ru₅₀Ta₅₀, in which only the guest changes", "guest": "In", "host": "amorphous Ru₅₀Ta₅₀", "what": "One extra In atom, put in turn into each cell's roomiest void and the roomiest that lies 4.5 Å or more from that, and the lowest way that was found out of the place in which it comes to rest. That can be the site of a host atom, which it has pushed away. These are single hops, often uphill or with neighbours moving too, and not a path across the film.", "method": "Plane-wave PAW DFT in our DFT code, in neutral cells at the host's own lattice, with a Gaussian smearing of 0.1 eV and no vibrational terms. r²SCAN relaxed the atoms to about 0.025 eV/Å, and ran climbing-image elastic bands to 0.06, at the one k-point (¼, ¼, ¼) and without the program's default test that a top has only one unstable direction. Its energies are single points with a search for lower electronic states, on a shifted 2×2×2 mesh, with a smooth cutoff centred on 510 eV, and are extrapolated to no smearing. PBEsol and RPBE have the same structures, scaled to the host's volume in that functional, with no relaxation or search of their own, so a very low barrier can come out negative. They start from r²SCAN's state, or for a foreign guest from V to Ni afresh, with a moment on it.", "search": "The learned potential PET-MAD-S 1.6 let the guest fall, up to six times, to any lower state that it found within 2 Å or behind a barrier under 0.3 eV. It then pulled it in up to 16 directions until it rested in a well 2 Å or more away, and relaxed up to six of those paths. r²SCAN ran up to four of the lowest. From r²SCAN's start, another learned potential then made bands to up to 32 points around the guest, and r²SCAN ran up to three of the lowest. Where r²SCAN met a lower start, both searches proposed again from there, for up to six rounds in all. r²SCAN's lowest band from the last start that moves the guest 1.8 Å or more is given, with any that ends in a well preferred. In 1 of the voids a like guest's result pointed to a much lower path or site, so its path, or its whole structure with this guest in its place, was tried too, with more rounds from any lower start. ", "definitions": "The solution energy is the cell's with the guest, less the host's and that of an atom of the guest's element. Where the host relaxed to a lower state once the guest was taken out, that state is the reference (host_settled_by_eV). The barrier is the path's top over its start, and the top over the element is the sum of those two. Any settling of the glass along the path counts in its top and end. An element's reference is its crystal, relaxed in each functional: body-centred tetragonal In. A rate is (kT/h) exp(−barrier/kT), with that prefactor assumed, for a guest that is already at the start. It ignores the hop back, and so is no rate of diffusion. Neighbours lie within 0.45 Å of the sum of the two covalent radii. Charges and volumes are Bader's, and are null where the program warned of unstable basins at or beside the guest, and for Be, whose charges proved erratic. Moments are Hirshfeld's, and in a host that is otherwise no magnet a small one on the cell alone may be an artefact. atoms_near lists those within 3.6 Å of the guest, by their x, y and z from it in Å. band is at the one k-point, and gives each image's distance of the guest from its start in Å, and its energy in eV. Of the other bands, an unfinished one was usually stopped as too high, so its top is no saddle, and one to no well ends under 0.05 eV below its top. band's_warnings are the program's own codes. estimated_change_at_a_relaxed_volume_eV comes from the pressures and the bulk modulus, and isn't included in any value.", "lab_check": "This missed its check. In 16 scored cases in glasses of metals alone, the main method's mean barrier was on average 48% from the measured activation energy of diffusion (Hahn et al., 1987; Dörner and Mehrer, 1991; Sharma et al., 1994; Faupel et al., 2003; Rigoni et al., 2024), and too low in all, where our mark was 20%. So these single hops' barriers and rates shouldn't be taken for those of long-range diffusion. Changes between guests in one glass were off by a mean of 0.18 eV, or 65% of their measured size, and 8 of the 8 over 0.3 eV had the right sign. Ag's mean barrier in CuZr was 32% over a doubtful measurement that we had set aside beforehand. No solution energy was checked.", "known_errors": "Sites differ, so in nitrides and carbides a case's mean solution energy has a standard error of about 0.24 eV (34% of its typical size), and its mean barrier one of 0.23 eV (18%). In other hosts those are 0.16 eV (26%) and 0.18 eV (16%). A missed path leaves a barrier too high, and a missed site leaves a solution energy too high and usually its barrier too low. A settling of the glass that no run exposed counts as binding, and leaves a solution energy too low. The later rounds of the search lowered the first round's top by over 0.1 eV in 161 of 791 voids. In 5% of hops the motion across the top is chiefly the host's, so the barrier of the guest's own step may differ. In 15 cases, a search twice as hard from another seed moved 90 solution energies by a mean of 0.24 eV (31% of their mean size): 22 down and 14 up by over 0.1 eV, and at worst by 2.0. It moved 88 barriers by a mean of 0.29 eV (22% of their mean size): 22 down and 24 up by over 0.1 eV, and at worst by 2.5. It moved those 15 cases' mean barriers by a mean of 0.16 eV (12% of their mean size). Going from the one k-point to the mesh moved 1309 barriers of voids and vacancies by a mean of 0.05 eV (5% of their mean size), and a 3×3×3 mesh then moved 16 voids' barriers by a mean of 0.02 eV (1% of their mean size). VASP's r²SCAN, on the same structures, differed from 23 barriers by a mean of 0.005 eV (0.5% of their mean size). The test of a top's order left 13 voids' barriers unchanged, 12 of them in metallic glasses. Three more, in trial cells of nitrides, gave no comparison, as the repeat found a lower start. No larger cell was tried.", "the_host": {"cells": "3 periodic cells with no surface, chosen from four or five for a low energy and no strong Bragg peak, though so small a cell can be partly ordered or demixed. Learned potentials quenched them from the melt (NEP89, under 1 GPa, at about 9 K/ps; PET-MAD-S 1.6 at about 60 and 70 K/ps). The learned PET-MAD-S 1.6 annealed each briefly and kept whichever of 550 or more local disturbances, swaps of unlike atoms among them, lowered it, and r²SCAN relaxed it to about zero stress. Such a glass can still settle further, and a deposited film can be more porous, less pure or crystalline.", "atoms_in_a_cell": {"Ru": 50, "Ta": 50}, "in_r²SCAN_without_spin": {"density_g_cm3": 14.5, "one_cell's_rough_bulk_modulus_GPa": 250, "states_at_the_Fermi_level_per_eV_and_atom": 0.72, "mean_Bader_charges_e": {"Ru": -1.0, "Ta": 1.0}}}, "over_the_voids": {"solution_energy_eV": {"count": 6, "mean": {"r²SCAN": 0.8, "PBEsol": 0.86, "RPBE": 0.99}, "r²SCAN's_range": [-0.53], "r²SCAN's_standard_error": 0.31, "methods'_agreement_beyond_0.05_eV": {"on_each_member's_sign": {"agree": 6, "disagree": 0}, "on_each_pair's_order": {"agree": 14, "disagree": 0, "too_close_to_tell": 1}}}, "barrier_eV": {"count": 6, "mean": {"r²SCAN": 1.75, "PBEsol": 1.74, "RPBE": 1.61}, "r²SCAN's_range": [3.21], "r²SCAN's_standard_error": 0.42, "methods'_agreement_beyond_0.05_eV": {"on_each_member's_sign": {"agree": 6, "disagree": 0}, "on_each_pair's_order": {"agree": 14, "disagree": 0, "too_close_to_tell": 1}}}, "top_over_the_element_eV": {"count": 6, "mean": {"r²SCAN": 2.55, "PBEsol": 2.6, "RPBE": 2.6}, "r²SCAN's_range": [2.03, 3.76], "r²SCAN's_standard_error": 0.25, "methods'_agreement_beyond_0.05_eV": {"on_each_member's_sign": {"agree": 6, "disagree": 0}, "on_each_pair's_order": {"agree": 12, "disagree": 0, "too_close_to_tell": 3}}}}, "voids": [{"cell": 1, "solution_energy_eV": {"r²SCAN": 0.87, "PBEsol": 0.89, "RPBE": 1.03}, "barrier_eV": {"r²SCAN": 1.55, "PBEsol": 1.5, "RPBE": 1.36}, "top_over_the_element_eV": {"r²SCAN": 2.42, "PBEsol": 2.38, "RPBE": 2.4}, "end_over_start_eV": {"r²SCAN": 0.65, "PBEsol": 0.54, "RPBE": 0.58}, "log10_of_the_hop's_rate_per_s": {"100 °C": {"r²SCAN": -8.1, "PBEsol": -7.3, "RPBE": -5.5, "spread": 2.6}, "400 °C": {"r²SCAN": 1.5, "PBEsol": 1.9, "RPBE": 2.9, "spread": 1.4}}, "in_r²SCAN": {"start's_distance_from_the_void_Å": 1.0, "at_the_start": {"neighbours": {"Ru": {"count": 7, "shortest_Å": 2.65, "mean_Å": 2.83}, "Ta": {"count": 5, "shortest_Å": 2.8, "mean_Å": 2.95}}, "charge_e": 0.09, "volume_Å³": 16.4, "moment_μB": 0.0, "atoms_near": "Ru -2.33 -1.23 0.29; Ru -0.54 -1.48 -2.20; Ru 1.88 -1.85 0.72; Ru -1.11 1.01 2.36; Ta 0.20 2.01 -1.94; Ta 0.77 2.49 1.06; Ta -0.24 -1.47 2.46; Ru 1.70 0.34 2.32; Ru 2.70 1.07 -0.51; Ta 1.85 -0.55 -2.31; Ru -2.27 0.49 -2.06; Ta -0.35 -3.25 -0.02"}, "host_atoms_displaced_over_1_Å_at_the_start": {"Ru": 1, "Ta": 1}, "rise_in_the_cell's_pressure_on_insertion_GPa": 3.39, "estimated_change_at_a_relaxed_volume_eV": {"solution_energy": -0.22, "barrier": -0.1}, "at_the_top": {"neighbours": {"Ru": {"count": 5, "shortest_Å": 2.52, "mean_Å": 2.77}, "Ta": {"count": 5, "shortest_Å": 2.74, "mean_Å": 3.1}}, "charge_e": 0.27, "volume_Å³": 16.9, "moment_μB": 0.0}, "moving_most_across_the_top": "the guest", "at_the_end": {"neighbours": {"Ru": {"count": 7, "shortest_Å": 2.64, "mean_Å": 2.75}, "Ta": {"count": 5, "shortest_Å": 2.89, "mean_Å": 2.98}}, "charge_e": 0.14, "volume_Å³": 15.6, "moment_μB": 0.0}, "jump_Å": 2.86, "neighbours_left_behind": 7, "other_atoms_that_moved_over_1_Å": ["Ta 2.7", "Ru 2.6", "Ta 1.7", "Ru 1.2", "Ta 1.2", "Ru 1.0"], "band": [[0.0, 0.0], [0.2, 0.22], [0.6, 0.2], [1.0, 0.26], [1.1, 1.42], [1.1, 1.62], [1.5], [2.2, 1.19], [2.5, 0.67], [2.7, 0.59], [2.9, 0.65]], "band's_warnings": ["neb_end_point"], "other_bands'_tops_eV": ["1.88 (unfinished)", "2.17 (unfinished)", "3.00 (unfinished)", "3.60 (unfinished)"], "moved_with_spin": false, "rise_in_the_cell's_pressure_from_start_to_top_GPa": 0.65}}, {"cell": 1, "took_the_site_of_a_host_atom": "Ru", "solution_energy_eV": {"r²SCAN": 0.55, "PBEsol": 0.52, "RPBE": 0.71}, "barrier_eV": {"r²SCAN": 3.21, "PBEsol": 3.47, "RPBE": 3.09}, "top_over_the_element_eV": {"r²SCAN": 3.76, "PBEsol": 3.99, "RPBE": 3.81}, "end_over_start_eV": {"r²SCAN": -0.08, "PBEsol": 0.02, "RPBE": -0.01}, "log10_of_the_hop's_rate_per_s": {"100 °C": {"r²SCAN": -30.5, "PBEsol": -34.0, "RPBE": -28.9, "spread": 5.1}, "400 °C": {"r²SCAN": -10.9, "PBEsol": -12.8, "RPBE": -10.0, "spread": 2.8}}, "in_r²SCAN": {"start's_distance_from_the_void_Å": 1.8, "at_the_start": {"neighbours": {"Ru": {"count": 6, "shortest_Å": 2.76, "mean_Å": 2.95}, "Ta": {"count": 7, "shortest_Å": 2.74, "mean_Å": 3.02}}, "charge_e": -0.02, "volume_Å³": 17.5, "moment_μB": 0.0, "atoms_near": "Ta 1.68 2.11 -0.50; Ta -2.72 -0.35 -0.17; Ru 2.69 -0.42 -0.46; Ru -1.24 -0.35 -2.49; Ru -1.09 -1.47 2.15; Ta 1.03 -2.49 0.88; Ru 1.14 -2.21 -1.78; Ru 0.40 2.45 1.83; Ta -1.70 1.18 2.38; Ta -1.38 2.83 -0.20; Ru -1.39 -2.64 -1.05; Ta 2.30 0.56 2.24; Ta 1.48 0.21 -2.90; Ru -0.25 2.36 -2.56"}, "host_atoms_displaced_over_1_Å_at_the_start": {"Ru": 2}, "rise_in_the_cell's_pressure_on_insertion_GPa": 3.14, "estimated_change_at_a_relaxed_volume_eV": {"solution_energy": -0.19, "barrier": -0.26}, "at_the_top": {"neighbours": {"Ru": {"count": 5, "shortest_Å": 2.6, "mean_Å": 2.86}, "Ta": {"count": 6, "shortest_Å": 2.81, "mean_Å": 3.0}}, "charge_e": 0.08, "volume_Å³": 17.6, "moment_μB": 0.0, "atoms_near": "Ru -1.17 1.31 1.92; Ru -0.31 -2.45 0.90; Ta 2.65 0.51 -0.78; Ru 0.70 2.70 -0.38; Ta -0.05 0.96 -2.67; Ta 0.94 -2.08 -1.85; Ru 2.31 -1.96 0.35; Ta -1.28 -0.97 2.64; Ta -1.96 2.37 -0.35; Ru -1.54 -1.58 -2.36; Ta -2.89 -1.46 0.03; Ru -2.80 0.56 -1.99"}, "moving_most_across_the_top": "Ru, 2.6 Å from the guest", "at_the_end": {"neighbours": {"Ru": {"count": 6, "shortest_Å": 2.68, "mean_Å": 2.91}, "Ta": {"count": 6, "shortest_Å": 2.77, "mean_Å": 2.89}}, "charge_e": -0.15, "volume_Å³": 17.3, "moment_μB": 0.0}, "jump_Å": 2.78, "neighbours_left_behind": 8, "other_atoms_that_moved_over_1_Å": ["Ru 2.8"], "band": [[0.0, 0.0], [0.3, 0.95], [0.6, 2.48], [1.3, 2.68], [1.6, 2.61], [2.1, 2.39], [2.4, 3.25], [2.6, 2.1], [2.8, 0.44], [2.8, 0.01], [2.8, 0.06]], "band's_warnings": ["neb_end_point"], "other_bands'_tops_eV": ["3.30", "3.70", "3.50 (unfinished)", "3.53 (unfinished)", "3.97 (unfinished)", "4.68 (unfinished)"], "moved_with_spin": false, "rise_in_the_cell's_pressure_from_start_to_top_GPa": 1.63}}, {"cell": 2, "took_the_site_of_a_host_atom": "Ta", "solution_energy_eV": {"r²SCAN": -0.53, "PBEsol": -0.31, "RPBE": -0.18}, "barrier_eV": {"r²SCAN": 2.84, "PBEsol": 2.67, "RPBE": 2.54}, "top_over_the_element_eV": {"r²SCAN": 2.31, "PBEsol": 2.35, "RPBE": 2.36}, "end_over_start_eV": {"r²SCAN": 1.06, "PBEsol": 0.89, "RPBE": 0.97}, "log10_of_the_hop's_rate_per_s": {"100 °C": {"r²SCAN": -25.5, "PBEsol": -23.1, "RPBE": -21.5, "spread": 4.0}, "400 °C": {"r²SCAN": -8.1, "PBEsol": -6.8, "RPBE": -5.9, "spread": 2.2}}, "in_r²SCAN": {"start's_distance_from_the_void_Å": 1.9, "at_the_start": {"neighbours": {"Ru": {"count": 5, "shortest_Å": 2.71, "mean_Å": 2.88}, "Ta": {"count": 7, "shortest_Å": 2.88, "mean_Å": 3.09}}, "charge_e": 0.14, "volume_Å³": 17.8, "moment_μB": 0.0, "atoms_near": "Ru -1.36 0.95 2.14; Ru 2.49 -1.29 0.02; Ta 0.98 -0.90 -2.56; Ru 0.85 2.43 1.35; Ta -2.89 -0.11 0.35; Ru -0.39 1.28 -2.65; Ta 2.47 1.35 -0.97; Ru -1.55 -1.59 -2.05; Ta 0.38 -3.11 -0.29; Ta -0.88 -1.63 2.57; Ta 1.49 0.37 2.91; Ta 0.19 3.15 -0.94; Ru -2.07 -2.62 0.44; Ru -2.36 2.36 -0.90"}, "host_atoms_displaced_over_1_Å_at_the_start": {"Ru": 1, "Ta": 2}, "rise_in_the_cell's_pressure_on_insertion_GPa": 3.23, "estimated_change_at_a_relaxed_volume_eV": {"solution_energy": -0.23, "barrier": -0.17}, "at_the_top": {"neighbours": {"Ru": {"count": 5, "shortest_Å": 2.5, "mean_Å": 2.88}, "Ta": {"count": 5, "shortest_Å": 2.73, "mean_Å": 3.05}}, "charge_e": -0.03, "volume_Å³": 18.6, "moment_μB": 0.0, "atoms_near": "Ru 1.43 2.05 -0.09; Ru -2.61 0.23 -0.05; Ta -0.46 -2.53 0.91; Ta 2.17 -0.24 1.69; Ta -1.59 -1.05 -2.03; Ru -0.98 2.62 -0.69; Ru 0.26 1.67 2.61; Ru 2.45 -1.87 -1.07; Ta -1.94 2.37 1.62; Ta 2.75 0.65 -2.05; Ta 0.43 2.08 -2.88"}, "moving_most_across_the_top": "the guest", "at_the_end": {"neighbours": {"Ru": {"count": 4, "shortest_Å": 2.63, "mean_Å": 2.7}, "Ta": {"count": 7, "shortest_Å": 2.8, "mean_Å": 3.0}}, "charge_e": -0.08, "volume_Å³": 16.9, "moment_μB": 0.0}, "jump_Å": 2.78, "neighbours_left_behind": 7, "other_atoms_that_moved_over_1_Å": ["Ru 2.5", "Ta 2.4", "Ta 1.0"], "band": [[0.0, 0.0], [0.1, 0.13], [0.1, 0.2], [0.2, 0.17], [0.4, 0.74], [0.6, 1.94], [0.8, 2.24], [1.6, 2.63], [2.4, 2.43], [2.5, 1.27], [2.8, 0.89]], "other_bands'_tops_eV": ["4.25 (unfinished)"], "moved_with_spin": false, "rise_in_the_cell's_pressure_from_start_to_top_GPa": 1.07}}, {"cell": 2, "took_the_site_of_a_host_atom": "Ta", "doubts": ["Some of these results are doubtful; see the notes after them."], "solution_energy_eV": {"r²SCAN": 1.1, "PBEsol": 1.17, "RPBE": 1.3}, "barrier_eV": {"r²SCAN": 0.93, "PBEsol": 0.98, "RPBE": 0.87}, "top_over_the_element_eV": {"r²SCAN": 2.03, "PBEsol": 2.15, "RPBE": 2.17}, "end_over_start_eV": {"r²SCAN": -0.67, "PBEsol": -0.85, "RPBE": -0.67}, "log10_of_the_hop's_rate_per_s": {"100 °C": {"r²SCAN": 0.4, "PBEsol": -0.3, "RPBE": 1.2, "spread": 1.5}, "400 °C": {"r²SCAN": 6.2, "PBEsol": 5.8, "RPBE": 6.7, "spread": 0.9}}, "in_r²SCAN": {"start's_distance_from_the_void_Å": 1.9, "at_the_start": {"neighbours": {"Ru": {"count": 7, "shortest_Å": 2.64, "mean_Å": 2.84}, "Ta": {"count": 5, "shortest_Å": 2.9, "mean_Å": 3.09}}, "charge_e": 0.24, "volume_Å³": 16.2, "moment_μB": 0.0}, "host_atoms_displaced_over_1_Å_at_the_start": {"Ru": 1, "Ta": 1}, "rise_in_the_cell's_pressure_on_insertion_GPa": 3.34, "estimated_change_at_a_relaxed_volume_eV": {"solution_energy": -0.24, "barrier": -0.06}, "at_the_top": {"neighbours": {"Ru": {"count": 7, "shortest_Å": 2.69, "mean_Å": 2.86}, "Ta": {"count": 6, "shortest_Å": 2.9, "mean_Å": 3.11}}, "charge_e": 0.25, "volume_Å³": 16.5, "moment_μB": 0.0}, "moving_most_across_the_top": "Ru, 4.6 Å from the guest", "at_the_end": {"neighbours": {"Ru": {"count": 9, "shortest_Å": 2.61, "mean_Å": 2.99}, "Ta": {"count": 5, "shortest_Å": 2.84, "mean_Å": 3.04}}, "charge_e": 0.24, "volume_Å³": 16.4, "moment_μB": 0.0}, "jump_Å": 2.38, "neighbours_left_behind": 5, "other_atoms_that_moved_over_1_Å": ["Ru 2.3", "Ta 2.2", "Ru 2.1", "Ru 1.6", "Ru 1.2", "Ru 1.2"], "band": [[0.0, 0.0], [0.4, 0.52], [0.8, 0.66], [1.0, 0.99], [1.2, 0.82], [1.5, 0.68], [1.7, 0.64], [2.0, 0.36], [2.3, -0.14], [2.4, -0.47], [2.4, -0.54]], "other_bands'_tops_eV": ["0.99", "1.36", "1.36 (unfinished)", "4.42 (unfinished)"], "moved_with_spin": false, "rise_in_the_cell's_pressure_from_start_to_top_GPa": 0.42}, "notes_on_the_results": {"doubts": ["The motion across the top is chiefly that of other atoms, so the barrier of the hopping atom's own step may differ."]}}, {"cell": 3, "took_the_site_of_a_host_atom": "Ta", "solution_energy_eV": {"r²SCAN": 1.07, "PBEsol": 1.14, "RPBE": 1.24}, "barrier_eV": {"r²SCAN": 1.21, "PBEsol": 1.02, "RPBE": 1.05}, "top_over_the_element_eV": {"r²SCAN": 2.28, "PBEsol": 2.17, "RPBE": 2.3}, "end_over_start_eV": {"r²SCAN": 0.51, "PBEsol": 0.27, "RPBE": 0.45}, "log10_of_the_hop's_rate_per_s": {"100 °C": {"r²SCAN": -3.5, "PBEsol": -0.9, "RPBE": -1.4, "spread": 2.6}, "400 °C": {"r²SCAN": 4.1, "PBEsol": 5.5, "RPBE": 5.3, "spread": 1.4}}, "in_r²SCAN": {"start's_distance_from_the_void_Å": 1.9, "at_the_start": {"neighbours": {"Ru": {"count": 5, "shortest_Å": 2.7, "mean_Å": 2.87}, "Ta": {"count": 7, "shortest_Å": 2.72, "mean_Å": 2.96}}, "charge_e": -0.11, "volume_Å³": 17.3, "moment_μB": 0.0, "atoms_near": "Ru 0.15 2.16 1.62; Ru 1.30 0.93 -2.20; Ta 0.51 -2.43 1.11; Ta -2.11 1.16 -1.36; Ru -1.66 -2.20 -0.55; Ta 2.03 -0.14 2.02; Ru -2.42 0.80 1.41; Ta 0.48 -1.94 -2.30; Ta 2.23 2.08 -0.04; Ta 2.86 -0.99 -0.76; Ta -0.59 -0.08 3.08; Ru -0.02 3.01 -1.08"}, "host_atoms_displaced_over_1_Å_at_the_start": {"Ru": 2, "Ta": 2}, "rise_in_the_cell's_pressure_on_insertion_GPa": 3.34, "estimated_change_at_a_relaxed_volume_eV": {"solution_energy": -0.22, "barrier": -0.01}, "at_the_top": {"neighbours": {"Ru": {"count": 5, "shortest_Å": 2.54, "mean_Å": 2.71}, "Ta": {"count": 6, "shortest_Å": 2.72, "mean_Å": 2.96}}, "charge_e": -0.05, "volume_Å³": 16.6, "moment_μB": 0.0}, "moving_most_across_the_top": "Ta, 3.0 Å from the guest", "at_the_end": {"neighbours": {"Ru": {"count": 5, "shortest_Å": 2.65, "mean_Å": 2.81}, "Ta": {"count": 6, "shortest_Å": 2.7, "mean_Å": 2.84}}, "charge_e": -0.25, "volume_Å³": 17.1, "moment_μB": 0.0}, "jump_Å": 2.28, "neighbours_left_behind": 5, "other_atoms_that_moved_over_1_Å": ["Ta 2.5", "Ru 2.3", "Ru 1.8", "Ta 1.7", "Ta 1.5", "Ta 1.3", "Ru 1.1", "Ru 1.0"], "band": [[0.0, 0.0], [0.1, 0.28], [0.2, 0.6], [0.5, 0.95], [1.1, 0.79], [1.9, 0.83], [2.4, 1.26], [2.5, 1.24], [2.5, 1.14], [2.3, 0.87], [2.3, 0.59]], "other_bands'_tops_eV": ["1.40", "3.31", "3.71 (unfinished)"], "moved_with_spin": false, "rise_in_the_cell's_pressure_from_start_to_top_GPa": 0.06}}, {"cell": 3, "solution_energy_eV": {"PBEsol": 1.78, "RPBE": 1.83}, "barrier_eV": {"PBEsol": 0.79, "RPBE": 0.73}, "top_over_the_element_eV": {"PBEsol": 2.57, "RPBE": 2.56}, "end_over_start_eV": {"PBEsol": 0.38, "RPBE": 0.46}, "log10_of_the_hop's_rate_per_s": {"100 °C": {"r²SCAN": 2.8, "PBEsol": 2.3, "RPBE": 3.0, "spread": 0.7}, "400 °C": {"r²SCAN": 7.6, "PBEsol": 7.3, "RPBE": 7.7, "spread": 0.4}}, "in_r²SCAN": {"start's_distance_from_the_void_Å": 0.9, "at_the_start": {"neighbours": {"Ru": {"count": 5, "shortest_Å": 2.52, "mean_Å": 2.61}, "Ta": {"count": 5, "shortest_Å": 2.75, "mean_Å": 2.89}}, "charge_e": -0.01, "volume_Å³": 15.7, "moment_μB": 0.0, "atoms_near": "Ru -0.64 0.31 -2.42; Ru 2.24 -0.97 0.66; Ru -1.16 1.72 1.55; Ru -0.54 -2.31 1.06; Ta 0.18 2.70 -0.50; Ta 0.84 0.40 2.62; Ta 0.23 -2.23 -1.67; Ru 2.19 0.81 -1.60; Ta -2.79 0.43 -0.43; Ta -1.98 -0.53 2.52"}, "host_atoms_displaced_over_1_Å_at_the_start": {"Ru": 1, "Ta": 1}, "rise_in_the_cell's_pressure_on_insertion_GPa": 3.77, "estimated_change_at_a_relaxed_volume_eV": {"solution_energy": -0.29, "barrier": 0.03}, "at_the_top": {"neighbours": {"Ru": {"count": 5, "shortest_Å": 2.47, "mean_Å": 2.8}, "Ta": {"count": 6, "shortest_Å": 2.64, "mean_Å": 2.98}}, "charge_e": -0.07, "volume_Å³": 16.6, "moment_μB": 0.0}, "moving_most_across_the_top": "the guest", "at_the_end": {"neighbours": {"Ru": {"count": 6, "shortest_Å": 2.56, "mean_Å": 2.89}, "Ta": {"count": 5, "shortest_Å": 2.68, "mean_Å": 2.81}}, "charge_e": -0.13, "volume_Å³": 16.6, "moment_μB": 0.0}, "jump_Å": 2.24, "neighbours_left_behind": 5, "other_atoms_that_moved_over_1_Å": ["Ta 1.1", "Ru 1.1", "Ta 1.0"], "band": [[0.0, 0.0], [0.1, 0.07], [0.3, 0.23], [0.4, 0.33], [0.5, 0.18], [0.7, 0.27], [1.1, 0.59], [1.6, 0.82], [2.1, 0.58], [2.3, 0.46], [2.2, 0.4]], "other_bands'_tops_eV": ["0.84", "0.98", "0.98 (unfinished)", "1.29 (unfinished)"], "moved_with_spin": false, "rise_in_the_cell's_pressure_from_start_to_top_GPa": -0.18}}], "run_times": ["a search for paths on the learned potential PET-MAD-S 1.6 (101 atoms): 2,362 s on 16 vCPUs (AMD EPYC).", "r²SCAN relaxations and elastic bands in our DFT code, for a guest in a void, 10 runs (101 atoms): 1,530 to 6,082 s each on 16 vCPUs (AMD EPYC, AMD EPYC 9755, Intel Xeon, Intel Xeon 6975P-C).", "searches for saddles and their ends with a learned potential, and not DFT, 8 runs (101 atoms): 43 to 140 s each on one shared H100.", "r²SCAN relaxations and elastic bands in our DFT code, for a guest in a void, 9 runs (101 atoms): 48 to 132 s each on one H100.", "searches for lower electronic states, and single points in r²SCAN, PBEsol and RPBE, in our DFT code, 6 runs (101 atoms): 151 to 207 s each on one H100.", "a search for paths on the learned potential PET-MAD-S 1.6, 4 runs (101 atoms): 1,606 to 3,494 s each on 4 vCPUs (AMD EPYC, Intel Xeon).", "r²SCAN relaxation of an element's crystal in our DFT code (1 atoms): 19 s on 8 vCPUs (AMD EPYC).", "PBEsol relaxation of an element's crystal in our DFT code (1 atoms): 16 s on 8 vCPUs (AMD EPYC).", "RPBE relaxation of an element's crystal in our DFT code (1 atoms): 20 s on 8 vCPUs (AMD EPYC).", "searches for lower electronic states, and single points in r²SCAN, PBEsol and RPBE, in our DFT code, 3 runs (100 atoms): 46 to 56 s each on one H200."]}